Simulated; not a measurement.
{"formula": "Cs2ZnP2Se6", "space_group": "P-1", "property": "Bader charges", "method": {"name": "r²SCAN+rVV10, with Bader's analysis of the density", "program": "our DFT code", "known_error": "In our tests on over 100 crystals, our DFT code's and VASP's mean charges of an element differed by 0.01 e in the median, and by about 0.3 e at most, in perchlorates, where our DFT code's match a calculation with all the electrons."}, "notes": ["A Bader charge is not an oxidation state: in a salt it's usually smaller, and in an alloy it also counts how the atoms share the space.", "Our own script averages the atoms' charges, and gives any maximum of the density on a bond between two like atoms of a non-metal or metalloid to those atoms.", "The remaining notes are on the crystal's structure and ground state.", "The gap in r²SCAN+rVV10 is typically 20 to 30% too narrow, by our tests."], "structure": {"cell": {"a": 7.676, "b": 7.634, "c": 12.689, "alpha": 104.26, "beta": 96.4, "gamma": 109.75}, "sites": [["Cs", "2i", 0.0971, 0.2593, 0.3997], ["Cs", "2i", 0.198, 0.4035, 0.1079], ["Zn", "2i", 0.452, 0.0329, 0.7513], ["P", "2i", 0.3474, 0.8918, 0.9712], ["P", "2i", 0.412, 0.8374, 0.4626], ["Se", "2i", 0.1338, 0.7767, 0.3711], ["Se", "2i", 0.2205, 0.0348, 0.8705], ["Se", "2i", 0.2432, 0.9041, 0.1278], ["Se", "2i", 0.3214, 0.6066, 0.8773], ["Se", "2i", 0.4083, 0.7245, 0.6075], ["Se", "2i", 0.4148, 0.2594, 0.6493]], "relaxed_in": "r²SCAN+rVV10", "starting_structure": "a calculated one from the Materials Cloud three-dimensional crystals database, as copied in the data set Massive Atomic Diversity"}, "values": {"mean_charges_e": {"Cs": 0.81, "Zn": 0.79, "P": 0.42, "Se": -0.54}, "mean_basin_volumes_Å3": {"Cs": 37.9, "Zn": 14.1, "P": 14.7, "Se": 35.4}}, "ground_state": {"method": "r²SCAN+rVV10", "program": "our DFT code", "energy_above_hull_meV_per_atom": 0, "magnetic_order": "none"}, "run_times": {"this_property": ["Our DFT code, r²SCAN+rVV10 single point with Bader charges (22 atoms, 75 k-points): 42 s on 16 vCPUs (AMD EPYC)."]}}